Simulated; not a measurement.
{"formula": "K2Zn(SeO4)2·6H2O", "space_group": "P2_1/c", "property": "effective masses", "method": {"name": "r²SCAN without spin–orbit coupling or phonons, as the bare bands' conductivity masses, averaged over each edge's carriers at 300 K", "program": "The DFT code and BoltzTraP2 26.3.1", "known_error": "We have no test on bands as narrow as its holes', whose masses depend strongly on the functional, and whose real carriers often hop as small polarons, while in our tests the electrons' masses of 12 semiconductors were 8% off HSE06's."}, "notes": ["A carrier's mass is the harmonic mean over directions.", "The distance to the next band is the least at one k-point, among the states within 0.1 eV of the edge.", "A density-of-states mass gives the effective density of states at 300 K, and can lie under the conductivity mass where a band isn't parabolic.", "Coordinates of k are in the reciprocal axes of the conventional cell.", "The remaining notes are on the crystal's structure and ground state.", "The gap in r²SCAN is typically 20 to 30% too narrow, by our tests."], "values": {"electron_mass_mₑ": 0.61, "electron_masses_by_direction_mₑ": {"at 6° from a": 0.59, "at 6° from the normal to the ab plane": 0.61, "along b": 0.62}, "electron_density_of_states_mass_mₑ": 0.6, "effective_density_of_conduction_states_at_300_K_per_cm3": 1.2e+19, "conduction_bottom_at": "Γ", "distance_to_the_next_conduction_band_eV": 0.62, "hole_mass_mₑ": 8.9, "hole_masses_by_direction_mₑ": {"at 9° from a": 4.8, "at 9° from the normal to the ab plane": 11, "along b": 27}, "hole_density_of_states_mass_mₑ": 6.9, "effective_density_of_valence_states_at_300_K_per_cm3": 4.6e+20, "valence_top_at": "zone-boundary point k = (0.5, 0, 0)", "distance_to_the_next_valence_band_eV": 0.0}, "structure": {"cell": {"a": 6.276, "b": 12.31, "c": 9.136, "beta": 103.8}, "sites": [["K", "4e", 0.3403, 0.1619, 0.639], ["Zn", "2a", 0, 0, 0], ["H", "4e", 0.0048, 0.1885, 0.8594], ["H", "4e", 0.0732, 0.5991, 0.7646], ["H", "4e", 0.0982, 0.1229, 0.2516], ["H", "4e", 0.3173, 0.0834, 0.2133], ["H", "4e", 0.3333, 0.6396, 0.5278], ["H", "4e", 0.3344, 0.5558, 0.3978], ["Se", "4e", 0.2766, 0.6334, 0.0856], ["O", "4e", 0.0329, 0.6742, 0.104], ["O", "4e", 0.0358, 0.1141, 0.8309], ["O", "4e", 0.1694, 0.111, 0.1685], ["O", "4e", 0.2544, 0.5683, 0.926], ["O", "4e", 0.2937, 0.5646, 0.4946], ["O", "4e", 0.3913, 0.5517, 0.2254], ["O", "4e", 0.4397, 0.7394, 0.0907]], "relaxed_in": "r²SCAN", "starting_structure": "a calculated one from the Materials Project"}, "ground_state": {"method": "r²SCAN", "program": "dft", "energy_above_hull_meV_per_atom": 0, "magnetic_order": "none"}, "run_times": {"this_property": ["r²SCAN single point with band energies, 6 runs (62 atoms, 12 k-points): from 33 s (bands at 32 k-points) to 3.3 min (bands at 320 k-points) on 16 vCPUs (Intel Xeon), summing to 9.7 min.", "BoltzTraP2, band interpolation and Boltzmann transport (62 atoms, 14 bands, 435 irreducible k-points): 11 s on 4 vCPUs (AMD EPYC).", "Together these used 2.6 vCPU-hours."]}}